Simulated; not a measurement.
{"formula": "Ir", "space_group": "Fm-3m", "property": "relaxed structure and ground state", "method": {"name": "vdW-DF2", "program": "VASP 6.6.1", "in_general": "The crystal is relaxed with density functional theory in VASP, a plane-wave PAW code, using vdW-DF2, a nonlocal van der Waals functional, with spin. DFT starts from a learned potential's guess (PET-MAD or PET-OMat) where that lies near the starting structure, and from the starting structure too where the guess goes far. A few collinear magnetic orders are tried wherever a moment survives, and the relaxation keeps the starting symmetry unless such an order lowers it. All this is at 0 K, for perfectly ordered crystals, without zero-point energy, spin–orbit coupling or a Hubbard U. VASP gives the energies, forces and stresses, and our own optimiser moves the atoms and the cell, with the stress corrected for the finite cutoff."}, "values": {"volume_Å3_per_atom": 15.8, "density_g_per_cm3": 20.2, "formation_energy_eV_per_atom": 0.0, "band_gap_eV": 0.0, "magnetic_order": "none"}, "structure": {"cell": {"a": 3.983}, "sites": [["Ir", "4a", 0, 0, 0]], "relaxed_in": "vdW-DF2", "starting_structure": "a measured one from the Crystallography Open Database", "before_relaxation": {"space_group": "Fm-3m", "cell": {"a": 3.839}, "sites": [["Ir", "4a", 0, 0, 0]]}}, "measured": ["Measured at an unlisted temperature: a = 3.839 Å (Wyckoff, Crystal Structures, volume 1, 1963; COD 9008470). The relaxed volume is 11.7% larger."], "notes_on_the_results": {"notes": ["Relaxed Ir: space group Fm-3m, 1 atom in the primitive cell, 15.80 Å³ per atom, 20.20 g/cm³", "Neighbours: Ir has 12 Ir at 2.82 Å [cuboctahedron].", "Formation energy: 0.000 eV per atom, from fcc Ir (space group Fm-3m).", "Magnetism: no moments. No lower state came from starting with parallel or opposed spins.", "Band gap (vdW-DF2): none, so it is a metal. The density of states at the Fermi level, averaged over about 0.1 eV, is 1.12 per eV per atom."]}, "run_times": {"this_calculation": ["VASP, vdW-DF2 single point, 5 runs (light settings): from 11 s (1 atom, 14×14×14 k-mesh) to 33 s (2 atoms, 1,372 k-points, spin-polarised) on 16 vCPUs (AMD EPYC), summing to 90 s.", "The learned potential PET-OMat, finite-difference Hessian to precondition DFT's relaxation, 2 runs (1 atom): 9 s each on 4 vCPUs (AMD EPYC).", "VASP, vdW-DF2 relaxation, 2 runs (1 atom, 3 steps): 29 s (14×14×14 k-mesh) and 32 s (19×19×19 k-mesh) on 16 vCPUs (AMD EPYC).", "VASP, vdW-DF2 single point with band energies (1 atom, 14×14×14 k-mesh, bands at 232 k-points): 17 s on 16 vCPUs (AMD EPYC).", "Together these used 46 vCPU-minutes."]}}